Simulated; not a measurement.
{"formula": "BaNi2Ir", "space_group": "R-3m", "property": "magnetic moments under pressure", "method": {"name": "r²SCAN, from cells of slightly less and more volume with the shape and atoms relaxed, at 0 K", "program": "dft", "known_error": "In our tests of r²SCAN on three strongly magnetic metals, the net moment's fall with pressure was within 12% of the measured one in two of them, but three times too small in YFe₂, and in 29 crystals whose d ln m/d ln V was 1 or more, another meta-GGA found no magnetic order in half, and typically differed by a factor of two in the rest."}, "notes": ["The values leave out spin–orbit coupling.", "The remaining notes are on the crystal's structure and ground state.", "The magnetic orders were compared without spin–orbit coupling, which is strong on Ir, and can change which is lowest."], "caution": "The crystal's structure or ground state is in some doubt; see the notes after the results.", "values": {"log_moment_slope_with_log_volume": 2.44, "hydrostatic_bulk_modulus_GPa": 87.4}, "structure": {"cell": {"a": 4.202, "c": 16.267}, "sites": [["Ba", "3a", 0, 0, 0], ["Ni", "6c", 0, 0, 0.1803], ["Ir", "3b", 0, 0, 0.5]], "relaxed_in": "r²SCAN", "starting_structure": "a calculated one from the Alexandria database"}, "ground_state": {"method": "r²SCAN", "program": "dft", "energy_above_hull_meV_per_atom": 26, "magnetic_order": "ferromagnetic", "kind_of_order_is_decided_in_this_method": false}, "notes_on_the_results": {"notes": ["With 2% less and more volume (steps of 0.02 in ln V), and the shape and atoms relaxed, in the same magnetic order, the pressure changes by +1.81 and −1.68 GPa, which is a bulk modulus of 87.4 GPa. Each 1% of volume changes a by 0.22% and c by 0.56%.", "The integral of the spin density's size, which is 0.30 μB per atom, changes by −5.02% when squeezed and by +4.73% when stretched, so d ln m/d ln V is 2.44. The net moment changes by −0.037 and +0.033 μB per formula unit.", "The remaining notes are on the crystal's structure and ground state.", "The magnetic order is undecided, since the lowest states are too close to rank with confidence. DFT often gives a metal weak moments that the real one lacks, so this one's may not be real."]}, "run_times": {"this_property": ["r²SCAN relaxation in a fixed cell, 5 runs (4 atoms, 2,560 k-points, spin-polarised): from 15 s (1 step) to 29 s (3 steps) on 16 vCPUs (AMD EPYC), summing to 1.7 min."]}}